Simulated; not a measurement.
{"formula": "ScZn2Ga", "space_group": "P4/mmm", "property": "plasma frequency and Fermi velocity", "method": {"name": "r²SCAN", "program": "The DFT code and BoltzTraP2 26.3.1", "known_error": "In our tests on 28 metals, its plasma frequencies missed the measured ones by 13% in the median and were mostly too high, most of all in the magnets Fe and FeSn, at 1.7 and 2.6 times the measured."}, "notes": ["BoltzTraP2 interpolated the bands from 292 irreducible k-points. The sums over the Fermi surface are at 300 K, without spin–orbit coupling. The plasma frequency is Drude's, unscreened. All electrons are taken to have one mean free path λ, which isn't calculated. Correlations that make electrons heavier are left out."], "structure": {"cell": {"a": 4.001, "c": 4.106}, "sites": [["Sc", "1a", 0, 0, 0], ["Zn", "2e", 0, 0.5, 0.5], ["Ga", "1c", 0.5, 0.5, 0]], "relaxed_in": "r²SCAN", "starting_structure": "a calculated one from the Alexandria database"}, "values": {"plasma_frequency_eV": 6.34, "rms_fermi_velocity_1e5_m_per_s": 6.99, "resistivity_times_mean_free_path_1e-16_ohm_m2": 9.33, "lowest_plasma_frequency_eV": 6.2, "highest_plasma_frequency_eV": 6.59, "resistivity_times_mean_free_path_along_best_axis_1e-16_ohm_m2": 8.53, "resistivity_times_mean_free_path_along_worst_axis_1e-16_ohm_m2": 9.78}, "ground_state": {"method": "r²SCAN", "program": "dft", "energy_above_hull_meV_per_atom": 73, "magnetic_order": "none"}, "notes_on_the_results": {"notes": ["The plasma frequency is 6.20 eV in the ab plane and 6.59 along c, with a root mean square of 6.34. On their own k-mesh, these sums have 0.52 states per eV and atom at the Fermi level.", "The resistivity times λ is 9.78 × 10⁻¹⁶ Ω m² in the ab plane and 8.53 along c, with a harmonic mean of 9.33."]}, "run_times": {"this_property": ["r²SCAN single point with band energies, 3 runs (4 atoms, 640 k-points): from 8 s (bands at 115 k-points) to 12 s (bands at 292 k-points) on 4 vCPUs (AMD EPYC), summing to 30 s.", "BoltzTraP2, band interpolation and Boltzmann transport, 2 runs (4 atoms, 5 bands): 10 s (115 irreducible k-points) and 11 s (292 irreducible k-points) on 4 vCPUs (AMD EPYC).", "Together these used 3.4 vCPU-minutes."]}}